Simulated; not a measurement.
{"formula": "Ba3In8Ga3", "space_group": "C2/m", "property": "relaxed structure and formation energy", "method": {"name": "r²SCAN", "program": "dft", "known_error": "On alloys and other crystals with few anions or none in our tests, it missed measured formation enthalpies by 0.05 eV per atom and volumes by 1.5% on average. Its competing phases and elements may have used any of our builds. Put on one zero, their energies agreed within 0.13 meV per atom in nine of ten, but about one magnetic run in fifty ended in another state."}, "notes": ["A learned potential took the relaxation's first steps, and DFT finished it. No distortion of lower symmetry was looked for, except any that an order of spins or orbitals brings, so the crystal may be unstable against one.", "The hull is built from a list of measured and predicted phases of these elements, in the same method. Most of those were relaxed by a learned potential and then loosely by DFT, which in a few left the potential's cell as it was.", "The states at the Fermi level are averaged over about 0.1 eV.", "A label such as Ba1 counts that element's sites, in the structure's order.", "The formation energy is relative to bcc Ba, tetragonal In and α-Ga.", "Our list of phases has no other structure of this formula, so none was compared."], "structure": {"cell": {"a": 18.268, "b": 4.867, "c": 11.218, "beta": 127.49}, "sites": [["Ba", "2a", 0, 0, 0], ["Ba", "4i", 0.3202, 0, 0.3219], ["In", "4i", 0.1443, 0, 0.8716], ["In", "4i", 0.1568, 0, 0.4217], ["In", "4i", 0.3356, 0, 0.9563], ["In", "4i", 0.4963, 0, 0.7124], ["Ga", "2c", 0, 0, 0.5], ["Ga", "4i", 0.3382, 0, 0.7106]], "relaxed_in": "r²SCAN", "before_relaxation": {"source": "a calculated one from the Alexandria database", "space_group": "C2/m", "cell": {"a": 18.463, "b": 4.884, "c": 11.405, "beta": 127.72}, "sites": [["Ba", "2a", 0, 0, 0], ["Ba", "4i", 0.3191, 0, 0.3209], ["In", "4i", 0.1446, 0, 0.8714], ["In", "4i", 0.156, 0, 0.4224], ["In", "4i", 0.336, 0, 0.9562], ["In", "4i", 0.4965, 0, 0.7117], ["Ga", "2c", 0, 0, 0.5], ["Ga", "4i", 0.3383, 0, 0.7115]]}}, "values": {"formation_energy_eV_per_atom": -0.441, "energy_above_hull_meV_per_atom": 86, "cohesive_energy_eV_per_atom": 2.86, "band_gap_eV": 0.0, "states_at_fermi_level_per_eV_per_atom": 0.43, "unenhanced_sommerfeld_coefficient_mJ_per_K2_per_mol_of_atoms": 1.0, "density_g_per_cm3": 6.46, "volume_Å3_per_atom": 28.26, "magnetic_order": "none", "dimensions_of_bonding": 3, "is_polar": false, "nearest_neighbours_Å": {"In–Ga": 2.78, "In–In": 2.99, "Ba–In": 3.52}, "neighbours": {"Ba1": "12 In at 3.66 to 4.01 Å and 4 Ga at 3.68 Å", "Ba2": "10 In at 3.52 to 4.01 Å and 4 Ga (2 at 3.57 and 2 at 3.63 Å)", "In1": "5 In (2 at 2.99, 1 at 3.01 and 2 at 3.25 Å), 1 Ga at 3.31 Å and 4 Ba (2 at 3.57, 1 at 3.69 and 1 at 4.01 Å) [2 more In at 3.95 Å]", "In2": "4 Ga (2 at 2.88, 1 at 2.90 and 1 at 3.47 Å), 4 In (2 at 3.30 and 2 at 3.65 Å) and 4 Ba (2 at 3.59, 1 at 3.75 and 1 at 3.77 Å) [distorted cuboctahedron]", "In3": "1 Ga at 2.78 Å, 4 In (2 at 2.99, 1 at 3.01 and 1 at 3.06 Å) and 4 Ba (2 at 3.60 and 2 at 3.66 Å)", "In4": "3 Ga (1 at 2.88 and 2 at 3.43 Å), 5 In (1 at 3.06, 2 at 3.25 and 2 at 3.30 Å) and 4 Ba (1 at 3.52, 1 at 3.60 and 2 at 4.01 Å) [distorted cuboctahedron]", "Ga1": "8 In (2 at 3.31, 4 at 3.43 and 2 at 3.47 Å) and 4 Ba at 3.57 Å [cuboctahedron]", "Ga2": "5 In (1 at 2.78, 3 at 2.88 and 1 at 2.90 Å) and 4 Ba (2 at 3.63 and 2 at 3.68 Å)"}, "lowest_mixture_of_other_formulas": [{"formula": "BaIn4", "space_group": "I4/mmm", "share_of_atoms": 0.625, "formation_energy_eV_per_atom": -0.513, "structure_is_from": "the Materials Project"}, {"formula": "BaGa4", "space_group": "I4/mmm", "share_of_atoms": 0.268, "formation_energy_eV_per_atom": -0.509, "structure_is_from": "the Materials Project"}, {"formula": "BaIn2", "space_group": "Imma", "share_of_atoms": 0.107, "formation_energy_eV_per_atom": -0.655, "structure_is_from": "the Materials Project"}], "energy_above_that_mixture_meV_per_atom": 86}, "notes_on_the_results": {"notes": ["No moments survive from a start with parallel spins."]}, "run_times": {"relaxation_and_ground_state": ["The learned potential PET-MAD, first guess at the structure, which DFT may not use (14 atoms): 11 s on 4 vCPUs (AMD EPYC).", "r²SCAN single point, 2 runs (14 atoms): 9 s (81 k-points, light settings) and 19 s (24 k-points, spin-polarised) on 4 vCPUs (AMD EPYC).", "r²SCAN single point, 2 runs (14 atoms): 12 s (240 k-points) and 12 s (81 k-points, spin-polarised, light settings) on 16 vCPUs (AMD EPYC).", "r²SCAN relaxation, 2 runs (14 atoms): 19 s (96 k-points, 6 steps) and 28 s (240 k-points, 5 steps) on 16 vCPUs (AMD EPYC).", "r²SCAN single point with band energies (14 atoms, 135 k-points, bands at 178 k-points): 18 s on 16 vCPUs (AMD EPYC).", "Together these used 26 vCPU-minutes."]}}